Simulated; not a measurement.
{"formula": "Na5TbW4O16", "space_group": "I4_1/a", "property": "electric field gradients and quadrupole couplings", "method": {"name": "r²SCAN", "program": "our DFT code", "known_error": "In our tests on 74 crystals, 83 quadrupole couplings of various elements lay typically 10% from the measured ones, and within 25% four times in five, though small ones can be far off."}, "notes": ["The gradients are for atoms at rest. Vzz is the tensor's principal value of largest size. A coupling is the size of eQVzz/h, for the isotope's tabulated quadrupole moment Q (Stone, IAEA, INDC(NDS)-0833, 2021). A site's number counts its element's sites in the structure's order.", "Spin–orbit coupling is left out, which can move the gradients at and beside W. In our tests it moved some heavy elements' by next to nothing, and Bi's in Bi₂Se₃ by over half.", "We haven't compared a gradient at W with measurement, so the known error doesn't cover it.", "Any hyperfine field from the 4f moments of Tb is left out.", "The remaining notes are on the crystal's structure and ground state.", "Tb is calculated as trivalent, with its 4f electrons held in the core, so their moment and levels are left out. Its PAW file is pslibrary's, regenerated with an added f projector that was set by agreement with VASP.", "Tb's filled 4f level can really lie above the anions' bands, and narrow the gap greatly.", "The gap in r²SCAN is usually too narrow, unless a real 4f level lies inside it.", "The ground state's values with spin–orbit coupling are our DFT code's without it, plus the changes that VASP finds in r²SCAN, since our DFT code can't add it with our PAW files that hold 4f electrons in the core."], "caution": "Some of these results are doubtful; see the notes after them.", "values": {"sites": {"Na1": {"Vzz_1e21_V_per_m2": -1.01, "asymmetry": 0.0, "Vzz_axis": "along c", "isotope": "23Na", "quadrupole_coupling_size_MHz": 2.54, "highest_NQR_line_MHz": 1.27}, "Na2": {"Vzz_1e21_V_per_m2": -0.87, "asymmetry": 0.98, "isotope": "23Na", "quadrupole_coupling_size_MHz": 2.18, "highest_NQR_line_MHz": 1.25}, "Tb": {"Vzz_1e21_V_per_m2": null}, "W": {"Vzz_1e21_V_per_m2": -17.2, "asymmetry": 0.18}, "O1": {"Vzz_1e21_V_per_m2": 1.43, "asymmetry": 0.81, "isotope": "17O", "quadrupole_coupling_size_MHz": 0.888, "highest_NQR_line_MHz": 0.242}, "O2": {"Vzz_1e21_V_per_m2": 2.59, "asymmetry": 0.23, "isotope": "17O", "quadrupole_coupling_size_MHz": 1.61, "highest_NQR_line_MHz": 0.477}, "O3": {"Vzz_1e21_V_per_m2": 2.61, "asymmetry": 0.39, "isotope": "17O", "quadrupole_coupling_size_MHz": 1.61, "highest_NQR_line_MHz": 0.471}, "O4": {"Vzz_1e21_V_per_m2": -1.1, "asymmetry": 0.86, "isotope": "17O", "quadrupole_coupling_size_MHz": 0.684, "highest_NQR_line_MHz": 0.185}}}, "structure": {"origin_choice": 2, "cell": {"a": 11.449, "c": 11.274}, "sites": [["Na", "4a", 0, 0.25, 0.125], ["Na", "16f", 0.12, 0.0448, 0.8445], ["Tb", "4b", 0, 0.25, 0.625], ["W", "16f", 0.0933, 0.0669, 0.3638], ["O", "16f", 0.03, 0.3982, 0.2748], ["O", "16f", 0.0609, 0.3644, 0.7891], ["O", "16f", 0.0811, 0.4287, 0.5585], ["O", "16f", 0.1836, 0.4652, 0.9811]], "relaxed_in": "r²SCAN", "starting_structure": "a calculated one from the Materials Project"}, "ground_state": {"method": "r²SCAN", "program": "our DFT code", "energy_above_hull_meV_per_atom": 0, "magnetic_order_without_4f_moments": "none"}, "notes_on_the_results": {"notes": ["In 10²¹ V/m², Vzz comes out as −4.14 (asymmetry 0.00) at Tb. That isn't given as a value, since the 4f electrons are frozen as a round shell, which leaves out their own gradient.", "Where the asymmetry is near 1, Vzz's sign and axis say little."]}, "run_times": {"this_property": ["Our DFT code, r²SCAN single point with electric field gradients (52 atoms, 4×4×4 k-mesh): 26 s on 16 vCPUs (AMD EPYC)."]}}